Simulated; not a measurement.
{"formula": "Cu2InGaS4", "space_group": "I-42m", "property": "Seebeck coefficient against doping and temperature", "of": {"carriers": "electrons"}, "method": {"name": "Boltzmann equation at a constant relaxation time, on r²SCAN's bands with spin–orbit coupling", "program": "The DFT code and BoltzTraP2 26.3.1", "known_error": "In our tests on 18 doped crystals with gaps under 1 eV in r²SCAN, it missed 76 measured coefficients by 24 μV/K in the median, and nine in ten by under 100."}, "notes": ["BoltzTraP2 interpolated the bands from 181 k-points that symmetry leaves distinct, and misses further points near the edges by about 2 meV.", "The undoped values hang on the gap, and the coefficient above all on the assumption that electrons and holes have the same relaxation time. At 300 K they hold only for a perfect crystal, since a real one's defects can outnumber so few carriers. At 300 K the coefficient can be tens of μV/K off, since the sums count no state over 18 kT from the Fermi level.", "Each mass is that of one parabolic band with as many electrons and the same conductivity or Seebeck coefficient. Those are of the electrons alone, and count the undoped crystal's own among them.", "The values without an axis are for grains of all orientations side by side.", "While one sign of carrier conducts, the coefficient depends on how the relaxation time changes with energy, and not on its length. The second set of values has scattering in proportion to the density of states, which in doped crystals missed measurements by more, nearly always falling short, and sometimes had the wrong sign.", "Doping only moves the Fermi level in the static crystal's bands, which is crude at 10²¹ per cm³. Phonon drag and polarons are left out, and whether the crystal can be so doped or so heated isn't calculated.", "The remaining notes are on the crystal's structure and ground state.", "r²SCAN puts Cu's and Ag's filled d levels too high, so such a compound's gap is typically 0.6 to 1.1 eV too narrow, and can close."], "caution": "Some of these results are doubtful; see the notes after them.", "structure": {"cell": {"a": 5.427, "c": 10.775}, "sites": [["Cu", "4d", 0, 0.5, 0.25], ["In", "2a", 0, 0, 0], ["Ga", "2b", 0, 0, 0.5], ["S", "8i", 0.2346, 0.2346, 0.3672]], "relaxed_in": "r²SCAN", "starting_structure": "a calculated one from the Alexandria database"}, "values": {"net_doping_per_cm3": [1e+18, 1e+19, 1e+20, 1e+21], "seebeck_coefficient_microvolt_per_K": {"300 K": [-244, -91, -29, null], "600 K": [-337, -162, -61, null], "900 K": [-260, -215, -99, null]}, "seebeck_coefficient_with_scattering_by_density_of_states_microvolt_per_K": {"300 K": [-188, -48, -4, null], "600 K": [-274, -101, -7, null], "900 K": [-270, -144, -17, null]}, "seebeck_coefficient_by_axis_microvolt_per_K": {"a": {"300 K": [-244, -91, -29, null], "600 K": [-337, -163, -63, null], "900 K": [-257, -216, -102, null]}, "c": {"300 K": [-244, -91, -27, null], "600 K": [-336, -161, -58, null], "900 K": [-265, -213, -93, null]}}, "conductivity_over_relaxation_time_1e18_per_ohm_m_s": {"300 K": [0.18, 1.6, 10, null], "600 K": [0.16, 1.4, 9.8, null], "900 K": [0.3, 1.3, 9.4, null]}, "conductivity_over_relaxation_time_by_axis_1e18_per_ohm_m_s": {"a": {"300 K": [0.19, 1.6, 10, null], "600 K": [0.16, 1.5, 10, null], "900 K": [0.31, 1.4, 9.8, null]}, "c": {"300 K": [0.17, 1.5, 9.3, null], "600 K": [0.15, 1.4, 9.1, null], "900 K": [0.28, 1.3, 8.6, null]}}, "undoped_seebeck_coefficient_microvolt_per_K": {"300 K": -701, "600 K": -332, "900 K": -215}, "undoped_seebeck_coefficient_with_scattering_by_density_of_states_microvolt_per_K": {"300 K": -948, "600 K": -462, "900 K": -296}, "undoped_seebeck_coefficient_by_axis_microvolt_per_K": {"a": {"300 K": -681, "600 K": -324, "900 K": -210}, "c": {"300 K": -746, "600 K": -348, "900 K": -226}}, "undoped_conductivity_over_relaxation_time_1e18_per_ohm_m_s": {"300 K": 2.4e-05, "600 K": 0.019, "900 K": 0.23}, "undoped_conductivity_over_relaxation_time_by_axis_1e18_per_ohm_m_s": {"a": {"300 K": 2.4e-05, "600 K": 0.02, "900 K": 0.24}, "c": {"300 K": 2.2e-05, "600 K": 0.018, "900 K": 0.22}}, "undoped_carriers_of_each_sign_per_cm3": {"300 K": 110000000000000.0, "600 K": 1e+17, "900 K": 1.4e+18}, "fermi_level_above_the_conduction_band_bottom_eV": {"300 K": [0.0, 0.1, 0.38, null], "600 K": [-0.07, 0.08, 0.37, null], "900 K": [-0.11, 0.03, 0.34, null]}, "conductivity_mass_in_electron_masses": {"300 K": [0.16, 0.18, 0.28, null], "600 K": [0.18, 0.19, 0.29, null], "900 K": [0.21, 0.22, 0.3, null]}, "seebeck_mass_in_electron_masses": {"300 K": [0.14, 0.15, 0.2, null], "600 K": [0.15, 0.16, 0.22, null], "900 K": [0.17, 0.18, 0.26, null]}, "highest_power_factor_over_relaxation_time_1e10_W_per_m_K2_s": {"300 K": 1.4, "600 K": 5.5, "900 K": 14}, "doping_at_that_power_factor_per_cm3": {"300 K": 5e+18, "600 K": 2e+20, "900 K": 2e+20}, "seebeck_coefficient_at_that_power_factor_microvolt_per_K": {"300 K": -133, "600 K": -59, "900 K": -89}, "with_a_coefficient_of_at_least_100_microvolt_per_K": {"highest_power_factor_over_relaxation_time_1e10_W_per_m_K2_s": {"600 K": 3.9, "900 K": 9.0}, "doping_at_that_power_factor_per_cm3": {"600 K": 2e+19, "900 K": 9e+19}, "seebeck_coefficient_at_that_power_factor_microvolt_per_K": {"600 K": -129, "900 K": -101}}, "gap_of_these_bands_eV": 0.57}, "ground_state": {"method": "r²SCAN", "program": "dft", "energy_above_hull_meV_per_atom": 3, "magnetic_order": "none"}, "notes_on_the_results": {"notes": ["The undoped crystal's own electrons and holes change the coefficient by 10 μV/K or more up to 10¹⁸ per cm³ at 900 K, and the second set's often at heavier doping and lower temperature too. Those values hang on the gap, and on giving electrons and holes the same relaxation time. r²SCAN usually makes a gap too narrow. HSE06 gives these bands a gap of 1.42 eV.", "The bands have a gap of 0.57 eV, against a gap of 0.59 eV without spin–orbit coupling.", "Within 0.3 eV of their bottom, the conduction bands have minima at Γ (one valley).", "A null Seebeck coefficient at one doping is where the Fermi level would lie over 0.5 eV beyond the gap, which wasn't calculated.", "The highest power factor is sought among the dopings of 10¹⁷ to 10²¹ per cm³ that give the coefficient the carriers' own sign, and leave the Fermi level within 0.5 eV of the gap. At 600 and 900 K it is still rising at one of those limits. At 600 and 900 K its coefficient is under 100 μV/K in size, so the carriers' own conduction of heat would leave a poor thermoelectric."]}, "run_times": {"this_property": ["r²SCAN+SOC single point with band energies, 4 runs (8 atoms, 147 k-points): from 8 s (bands at 12 k-points) to 23 s (bands at 76 k-points) on 16 vCPUs (AMD EPYC), summing to 63 s.", "BoltzTraP2, band interpolation and Boltzmann transport (8 atoms, 12 bands, 181 irreducible k-points): 12 s on 4 vCPUs (Intel Xeon).", "BoltzTraP2, band interpolation and search for valleys (8 atoms, 12 bands, 181 irreducible k-points): 12 s on 4 vCPUs (Intel Xeon).", "Together these used 18 vCPU-minutes."]}}